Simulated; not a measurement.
{"formula": "Sr2V3O8(OH)", "space_group": "P2_1/m", "property": "refractive index and optical absorption", "method": {"name": "r²SCAN+U by independent particles, moved to HSE06's gap, without excitons, local fields, phonons or spin–orbit coupling", "program": "dft", "known_error": "We have no test on magnets, and in our tests on 54 other crystals with direct gaps over 1.2 eV, it missed the refractive index measured below the gap by 3% on average."}, "notes": ["In a magnet one shift for all transitions is crude, and those within an ion's own shell, which colour many such crystals, are missing.", "The onsets share the error of HSE06's gap. In our tests on seven magnetic oxides of Ti or V, HSE06's gap was 0.9 to 2.2 eV wider than the measured one.", "The remaining notes are on the crystal's structure and ground state.", "In our tests on oxides, the gap in r²SCAN with a U missed measured ones by 0.5 eV on average, and was about as often too wide as too narrow.", "r²SCAN+U can choose the wrong magnetic order, or give one to a crystal that really has none."], "caution": "Some of these results are doubtful; see the notes after them.", "values": {"refractive_index_at_long_wavelengths": 1.97, "electronic_permittivity": 3.87, "refractive_index_at_589_nm": 2.02, "refractive_index_at_589_nm_by_polarisation": {"along b": 1.97, "nearly perpendicular to the bc plane": 1.99, "at 6° from c": 2.08}, "birefringence_at_long_wavelengths": 0.097, "birefringence_at_589_nm": 0.106, "abbe_number": 28, "onset_of_direct_absorption_at_1_per_μm_eV": 3.88, "onset_above_band_gap_eV": 0.75, "onset_of_direct_absorption_at_10_per_μm_eV": 4.13, "direct_absorption_at_589_nm_per_μm": 0, "efficiency_of_an_ideal_solar_cell_0.5_μm_thick_by_direct_absorption_percent": 0.4}, "structure": {"cell": {"a": 7.611, "b": 6.116, "c": 8.773, "beta": 111.88}, "sites": [["Sr", "2e", 0.2628, 0.25, 0.7514], ["Sr", "2e", 0.6712, 0.25, 0.5902], ["V", "2a", 0, 0, 0], ["V", "2e", 0.0393, 0.25, 0.3407], ["V", "2e", 0.4434, 0.25, 0.1761], ["O", "2e", 0.1953, 0.25, 0.0575], ["O", "2e", 0.2705, 0.25, 0.4553], ["O", "2e", 0.5471, 0.25, 0.0375], ["O", "2e", 0.8183, 0.25, 0.9205], ["O", "2e", 0.9247, 0.25, 0.4701], ["O", "4f", 0.0144, 0.5117, 0.7801], ["O", "4f", 0.4889, 0.527, 0.7003], ["H", "2e", 0.7135, 0.25, 0.9621]], "relaxed_in": "r²SCAN+U (U = 1 eV on V)", "starting_structure": "a measured one from the Crystallography Open Database"}, "ground_state": {"method": "r²SCAN+U", "program": "dft", "energy_above_hull_meV_per_atom": 0, "magnetic_order": "antiferromagnetic"}, "notes_on_the_results": {"notes": ["Every transition is moved up by 1.48 eV, which makes the least direct gap 3.16 eV, as in HSE06. The band gap in HSE06 is 3.14 eV, and without phonons nothing is absorbed between the two.", "The transition across r²SCAN+U's least direct gap, at Γ, is forbidden or nearly so: its Kane energy 2|p|²/m is under 0.01 eV. No transition at that point up to 3.0 eV higher has a mean Kane energy of 1 eV.", "Direct absorption that is under 1 per μm, but can still matter in a thick piece, begins at the least direct gap of 3.16 eV.", "Some polarisation reaches 1 per μm at 3.44 eV, but from 3.53 to 3.86 eV none does, and only at 3.93 eV do they all. The first polarisation lies along b and the last at 51° from a, 90° apart. In between, the strongest absorption falls back to 0.00 per μm, at 3.64 eV.", "Up to 10 eV, the mean ε₂, smoothed, has peaks of 0.85 at 4.2 eV, 4.0 at 6.1 eV and 5.5 at 9.3 eV.", "Sunlight (AM1.5G) offers 1.2 mA/cm² above the band gap of 3.14 eV, of which a film 500 nm thick on a mirror, with no reflection at its front, absorbs 0.2. With only the radiative loss of a perfect absorber with that gap, a film's efficiency would be 0.4%.", "A weaker band lies below the main absorption, and the onset at 1 per μm may be either's."]}, "run_times": {"this_property": ["HSE06 single point with band energies (30 atoms, 24 k-points, bands at 4 k-points, spin-polarised): 2.2 min on 16 vCPUs (AMD EPYC).", "r²SCAN+U single point with independent-particle optics, 2 runs (30 atoms, 120 k-points, spin-polarised): 5.2 min (1 k-point for the optics, 92 empty bands) and 33 min (134 empty bands) on 16 vCPUs.", "Together these used 11 vCPU-hours."]}}